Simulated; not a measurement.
{"guest": "N", "face": "γ-TiAl(110)", "about": "N on the face and between the atoms under it. That bears on whether it gathers at the face of a growing film of TiAl, or is buried in it. The face was cut from the crystal with a = 2.81, c = 4.06 Å, with Al outermost. Its indices are those of the usual four-atom cell, whose a is √2 times that one. In r²SCAN+rVV10 a thinner clean slab has a lower magnetic state, which isn't used.", "coverage": "3 N atoms in the cell, or 4.4 on each nm². One goes under the face while the others stay on their sites.", "method": "Plane-wave PAW DFT in VASP 6.6.1, with its usual datasets at 450 eV. rev-vdW-DF2 made the structures, from the proposals of the learned potential PET-MAD. RPBE, BEEF-vdW and r²SCAN+rVV10 are single points on those, with all lengths scaled to each one's own lattice. The face is an ideal one, in a small cell with no other defect, and energies are electronic unless they say otherwise. The slab is Al30Ti24, 11.2 Å thick with its lowest 18 atoms held, in a cell of 0.68 nm² by 24.7 Å. Its k-mesh is 3×3 for structures and 4×4 shifted for energies, which are extrapolated from a Gaussian smearing of 0.2 eV, and have a dipole correction. The slab's runs have no spin, and each state was tested for a magnet from one start in rev-vdW-DF2. Against rev-vdW-DF2's, lengths are +1.2% in RPBE, +0.4% in BEEF-vdW, +0.0% in r²SCAN+rVV10. A depth is measured from the surface that a ball of radius 4 Å traces as it rolls over the film's nuclei. An atom is on the face where that is negative, shallow down to 2.15 Å, and deep from there to 5 Å.", "search": "PET-MAD relaxed 64 layers on the lone atom's sites, and DFT 2 of them. The layer is the lowest whose atoms all stay apart and on the face. The atom that goes under is PET-MAD's most weakly bound, among those whose removal moves no other by over 0.9 Å, if there are any. PET-MAD relaxed 282 starts of that atom, on the face and under it, and found 23 minima that leave the other atoms on their sites. DFT relaxed the lowest few of each zone. A zone's state is the lowest that ended there. Any structure in which whole planes of the film had slid was set aside, even if lower, since these values are for the unfaulted film. PET-MAD then tried 47 bands between near minima, and 48 pushes of the atom. A top is the highest saddle that DFT converged on the lowest route that was found between two states, and was followed down on both sides. A route may begin at any site on the face whose depth is less than −0.8 Å, since moves along the face are taken to be easier. A lower state or route may exist, and a hop this near the face needn't have the bulk's barrier.", "known_errors": ["Our check against measurements, mostly quoted ones, had only lone atoms in pure metals, with no halogen and only two on a lattice site. It added the interstitials' zero-point energies. For the deepest H's energy against the enthalpy of solution in the bulk, in 14 cases (H), rev-vdW-DF2 was off by a mean 0.11 eV (24% of their mean size), and by 21% in the changes between them, which met our mark. The first figure is 42% in RPBE, 52% in BEEF-vdW and 23% in r²SCAN+rVV10. For the face's state against the deepest, beside the enthalpy of segregation, in 15 cases (C, S, Si and H), rev-vdW-DF2 was off by a mean 0.29 eV (23% of their mean size), and by 56% in the changes between them, which missed our mark. The first figure is 25% in RPBE, 25% in BEEF-vdW and 30% in r²SCAN+rVV10. Those on a lattice site were off by 0.70 eV (50%) and 0.75 eV (79%), against measurements that we had marked beforehand as weak.", "For the barriers against measured ones, most of which are of diffusion in the bulk and were set beside the inner hop's, in 15 cases (C, H, N and O), rev-vdW-DF2 was off by a mean 0.24 eV (18% of their mean size), and by 34% in the changes between them, which missed our mark. The first figure is 17% in RPBE, 19% in BEEF-vdW and 19% in r²SCAN+rVV10.", "In random samples, the differences between a case's states and tops moved by a mean 0.01 eV (1% of their mean size) and at most 0.10 eV, in 174 cases, with two more k-points each way in rev-vdW-DF2. Lone atoms' formation energies then moved by a mean 0.01 eV (1% of their mean size) and at most 0.14 eV, in 171 cases. The Bader charges' grid wasn't tested.", "Our DFT code, a second code with its own datasets, differed on the energies between states and tops by a mean 0.02 eV (1% of their mean size) and at most 0.14 eV, in 122 cases, and in r²SCAN+rVV10 by a mean 0.02 eV (1% of their mean size) and at most 0.15 eV, in 122 cases. It didn't repeat the formation energies.", "On lattice sites, a larger slab moved those differences in rev-vdW-DF2 by a mean 0.11 eV (13% of their mean size) and at most 0.53 eV, in 18 cases, and the formation energies by a mean 0.09 eV (5% of their mean size) and at most 0.59 eV, in 20 cases.", "Between the atoms, a larger slab moved those differences in rev-vdW-DF2 by a mean 0.08 eV (4% of their mean size) and at most 0.37 eV, in 9 cases, and the formation energies by a mean 0.05 eV (4% of their mean size) and at most 0.20 eV, in 9 cases.", "With three times the starts, on the same potential, 1 of 119 states and 1 of 15 tops were new or over 0.05 eV lower."], "states": {"on the face": {"mean_formation_energy_eV": {"from": "NH3 less 3/2 H2, in the gas", "rev-vdW-DF2": -0.91, "RPBE": -0.45, "BEEF-vdW": -0.74, "r²SCAN+rVV10": -0.87, "range": "0.46 eV, 62% of their mean size", "signs": "agree"}, "in_rev-vdW-DF2": {"depth_Å": -1.11, "height_over_the_clean_face's_outermost_atoms_Å": 0.63, "nearest_neighbours_Å": {"Al": [1.83, 1.84], "Ti": [1.89]}, "nearest_other_guest_Å": 3.15, "bader_charge_e": -1.96, "largest_move_of_a_film_atom_Å": 0.52, "strain_energy_of_the_film_without_its_guests_on_the_structures_mesh_eV": 1.05, "wavenumbers_cm-1": "435 558 630", "it_and_its_neighbours_Å": "N 0.00 0.00 0.63; Al 1.35 -1.18 0.26; Al 0.41 1.73 0.17; Ti -1.14 -0.41 -0.81; N -2.65 3.53 -0.10; N 3.04 -0.42 -0.04"}}, "shallow": {"energy_over_that_on_the_face_eV": {"rev-vdW-DF2": -1.12, "RPBE": -0.77, "BEEF-vdW": -0.79, "r²SCAN+rVV10": -1.04, "range": "0.35 eV, 38% of their mean size", "signs": "agree"}, "in_rev-vdW-DF2": {"depth_Å": 2.09, "height_over_the_clean_face's_outermost_atoms_Å": -2.67, "nearest_neighbours_Å": {"Ti": [2.03, 2.05, 2.06, 2.07], "Al": [2.06, 2.08]}, "nearest_other_guest_Å": 4.0, "bader_charge_e": -2.13, "largest_move_of_a_film_atom_Å": 0.27, "strain_energy_of_the_film_without_its_guests_on_the_structures_mesh_eV": 0.65, "wavenumbers_cm-1": "398 520 606", "it_and_its_neighbours_Å": "N 0.00 0.00 -2.67; Ti -0.61 1.27 -1.20; Ti 0.49 -1.33 -4.14; Al -1.95 -0.66 -2.74; Ti 0.44 -1.22 -1.06; Ti -0.43 1.37 -4.15; Al 1.96 0.72 -2.66; N -0.95 2.79 0.03; N -3.86 -1.24 -0.04"}}, "deep": {"energy_over_that_on_the_face_eV": {"rev-vdW-DF2": -1.16, "RPBE": -0.82, "BEEF-vdW": -0.84, "r²SCAN+rVV10": -1.12, "range": "0.34 eV, 35% of their mean size", "signs": "agree"}, "in_rev-vdW-DF2": {"depth_Å": 2.26, "height_over_the_clean_face's_outermost_atoms_Å": -2.68, "nearest_neighbours_Å": {"Ti": [2.04, 2.04, 2.07, 2.07], "Al": [2.05, 2.05]}, "nearest_other_guest_Å": 2.83, "bader_charge_e": -2.14, "largest_move_of_a_film_atom_Å": 0.27, "strain_energy_of_the_film_without_its_guests_on_the_structures_mesh_eV": 0.59, "wavenumbers_cm-1": "419 524 601", "it_and_its_neighbours_Å": "N 0.00 0.00 -2.68; Ti -0.33 1.40 -1.23; Ti 0.33 -1.40 -1.23; Al -1.96 -0.61 -2.73; Al 1.96 0.61 -2.73; Ti 0.47 -1.36 -4.17; Ti -0.47 1.36 -4.17; N 2.92 3.98 -0.04; N 0.00 0.00 0.15"}}}, "barriers": {"rates": "By transition-state theory for one atom, at kT/h over the highest in free energy of the top and the two states, with no tunnelling or count of equivalent paths. Only that atom vibrates, harmonically and as in rev-vdW-DF2, with modes under 50 cm⁻¹ raised to that. At a top it has the two modes across its own motion.", "°C": [200, 300, 400], "from the face to the shallow state": {"route": "PET-MAD's route has 3 saddles, of which DFT tried the highest 3. DFT tried the tops of 3 routes.", "inward": {"barrier_eV": {"rev-vdW-DF2": 0.66, "RPBE": 0.9, "BEEF-vdW": 0.89, "r²SCAN+rVV10": 0.85, "range": "0.24 eV, 29% of their mean size"}, "rev-vdW-DF2_zero_point_change_to_the_top_eV": -0.04, "rev-vdW-DF2_prefactor_at_300_°C_per_s": "9.6e+12", "log10_rate_constant_per_s": {"rev-vdW-DF2": [6.3, 7.5, 8.4], "RPBE": [3.7, 5.4, 6.5], "BEEF-vdW": [3.8, 5.5, 6.6], "r²SCAN+rVV10": [4.2, 5.8, 6.9], "range": [2.6, 2.1, 1.9]}}, "outward": {"barrier_eV": {"rev-vdW-DF2": 1.78, "RPBE": 1.68, "BEEF-vdW": 1.68, "r²SCAN+rVV10": 1.9, "range": "0.22 eV, 12% of their mean size"}, "rev-vdW-DF2_zero_point_change_to_the_top_eV": -0.03, "rev-vdW-DF2_prefactor_at_300_°C_per_s": "8.7e+12", "log10_rate_constant_per_s": {"rev-vdW-DF2": [-5.7, -2.4, -0.1], "RPBE": [-4.7, -1.5, 0.6], "BEEF-vdW": [-4.7, -1.6, 0.6], "r²SCAN+rVV10": [-7.0, -3.5, -1.0], "range": [2.3, 2.0, 1.6]}}, "top_in_rev-vdW-DF2": {"depth_Å": 1.08, "height_over_the_clean_face's_outermost_atoms_Å": -1.43, "nearest_neighbours_Å": {"Al": [1.87, 1.99], "Ti": [1.91, 2.0]}, "nearest_other_guest_Å": 3.07, "bader_charge_e": -2.01, "largest_move_of_a_film_atom_Å": 0.57, "strain_energy_of_the_film_without_its_guests_on_the_structures_mesh_eV": 1.47, "wavenumbers_cm-1": "380 648", "it_and_its_neighbours_Å": "N 0.00 0.00 -1.43; Al -1.08 0.28 -2.94; Ti 1.75 -0.53 -0.87; Al -0.94 0.03 0.33; Ti 0.50 1.94 -1.41; N 0.15 3.42 -0.11; N -2.72 -0.51 -0.11"}, "minima_on_its_two_sides_in_rev-vdW-DF2": {"outer": {"is": "shallow", "depth_Å": 0.88, "eV_against_the_top_on_the_structures_mesh": -0.46}, "inner": {"is": "shallow", "depth_Å": 1.47, "eV_against_the_top_on_the_structures_mesh": -0.2}}}, "from the shallow state to the deep state": {"route": "PET-MAD's route has 4 saddles, of which DFT tried the highest 3. DFT tried the tops of 3 routes.", "inward": {"barrier_eV": {"rev-vdW-DF2": 2.13, "RPBE": 2.0, "BEEF-vdW": 2.01, "r²SCAN+rVV10": 2.22, "range": "0.22 eV, 11% of their mean size"}, "rev-vdW-DF2_zero_point_change_to_the_top_eV": -0.03, "rev-vdW-DF2_prefactor_at_300_°C_per_s": "8.0e+12", "log10_rate_constant_per_s": {"rev-vdW-DF2": [-9.5, -5.6, -2.8], "RPBE": [-8.1, -4.4, -1.8], "BEEF-vdW": [-8.3, -4.6, -1.9], "r²SCAN+rVV10": [-10.4, -6.3, -3.4], "range": [2.3, 1.9, 1.6]}}, "outward": {"barrier_eV": {"rev-vdW-DF2": 2.17, "RPBE": 2.04, "BEEF-vdW": 2.06, "r²SCAN+rVV10": 2.29, "range": "0.25 eV, 12% of their mean size"}, "rev-vdW-DF2_zero_point_change_to_the_top_eV": -0.03, "rev-vdW-DF2_prefactor_at_300_°C_per_s": "8.2e+12", "log10_rate_constant_per_s": {"rev-vdW-DF2": [-9.9, -5.9, -3.1], "RPBE": [-8.6, -4.8, -2.1], "BEEF-vdW": [-8.8, -4.9, -2.3], "r²SCAN+rVV10": [-11.2, -7.0, -4.0], "range": [2.6, 2.2, 1.9]}}, "top_in_rev-vdW-DF2": {"depth_Å": 1.46, "height_over_the_clean_face's_outermost_atoms_Å": -1.97, "nearest_neighbours_Å": {"Al": [1.87, 1.9, 2.2], "Ti": [1.98]}, "nearest_other_guest_Å": 2.81, "bader_charge_e": -2.17, "largest_move_of_a_film_atom_Å": 0.41, "strain_energy_of_the_film_without_its_guests_on_the_structures_mesh_eV": 1.13, "wavenumbers_cm-1": "493 563", "it_and_its_neighbours_Å": "N 0.00 0.00 -1.97; Al 0.03 1.61 -2.93; Al 1.03 -1.43 -2.69; Ti -1.55 -0.91 -1.12; Al -0.03 1.12 -0.08; N 0.99 4.62 -0.01; N -1.93 0.67 -0.04"}, "minima_on_its_two_sides_in_rev-vdW-DF2": {"outer": {"is": "shallow", "depth_Å": 1.13, "eV_against_the_top_on_the_structures_mesh": -0.51}, "inner": {"is": "shallow", "depth_Å": 1.82, "eV_against_the_top_on_the_structures_mesh": -0.19}}}}, "doubts": ["Some of these results are doubtful; see the notes after them."], "notes_on_the_results": {"doubts": ["The shallow and deep states lie at nearly one depth, on either side of the zones' boundary."]}, "run_times": ["rev-vdW-DF2 single points on a crystal at several volumes in VASP (2 atoms): 267 s on 16 vCPUs (Intel Xeon).", "RPBE single points on a crystal at several volumes in VASP (2 atoms): 44 s on 16 vCPUs (AMD EPYC).", "BEEF-vdW single points on a crystal at several volumes in VASP (2 atoms): 256 s on 16 vCPUs (Intel Xeon).", "r²SCAN+rVV10 single points on a crystal at several volumes in VASP (2 atoms): 143 s on 16 vCPUs (AMD EPYC).", "a search with the learned potential PET-MAD, 9 runs (54 to 57 atoms): 14 to 1,431 s each on 16 vCPUs (AMD EPYC, Intel Xeon).", "rev-vdW-DF2 relaxation of a slab in VASP, with the learned potential PET-MAD choosing the steps, 13 runs (54 to 57 atoms): 562 to 1,023 s each on 16 vCPUs (AMD EPYC, Intel Xeon).", "rev-vdW-DF2 single point on a slab in VASP, with Bader's charges by critic2, 7 runs (54 to 57 atoms): 622 to 801 s each on 16 vCPUs (AMD EPYC).", "RPBE, BEEF-vdW and r²SCAN+rVV10 single points on a slab in VASP, 6 runs (54 to 57 atoms): 2,292 to 5,616 s each on 16 vCPUs (AMD EPYC, Intel Xeon).", "rev-vdW-DF2 test for spin in VASP (54 atoms): 1,442 s on 16 vCPUs (AMD EPYC).", "rev-vdW-DF2 test for spin, force constants of a guest, and single point without it in VASP, 5 runs (57 atoms): 1,850 to 8,351 s each on 16 vCPUs (AMD EPYC).", "rev-vdW-DF2 search for a saddle in VASP, with the learned potential PET-MAD choosing the steps, 11 runs (57 atoms): 949 to 2,463 s each on 16 vCPUs (AMD EPYC, Intel Xeon).", "rev-vdW-DF2 relaxations from a saddle's two sides in VASP, with the learned potential PET-MAD choosing the steps, 3 runs (57 atoms): 2,406 to 4,716 s each on 16 vCPUs (AMD EPYC).", "rev-vdW-DF2 band between two minima in VASP, with the learned potential PET-MAD choosing the steps, 2 runs (57 atoms): 12,557 to 13,134 s each on 32 vCPUs (Intel Xeon).", "rev-vdW-DF2 relaxation of a molecule, and its single points in four functionals, in VASP, 2 runs (2 to 4 atoms): 132 to 197 s each on 16 vCPUs (AMD EPYC, Intel Xeon)."]}